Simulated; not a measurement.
{"formula": "Lu2Ru2O7", "space_group": "Fd-3m", "property": "core-level shift in X-ray photoemission", "of": {"line": "Lu 4d", "reference": "lutetium, in space group 194"}, "method": {"name": "r²SCAN without spin–orbit coupling, with a core electron taken out of one atom in a supercell of 88 atoms, and the valence electrons relaxed (ΔSCF). Our own script subtracts the reference crystal's result", "program": "VASP 6.6.1, with our DFT code and pydefect 0.10.1 for a charged supercell's images", "known_error": "We have set no line of Lu against a measurement, and it may miss by more than other elements' did. Our only tests on magnets were ten lines of Fe, Co, Ni, NiO, Co₃Sn₂S₂, CuBi₂O₄ and VN (to which r²SCAN gives moments), of which divalent Cu's lay 1.5 eV below the measured one, and the others from 0.7 below to 0.4 above, while in ionic oxides without moments most lines were about 1 eV too high."}, "notes": ["The hole leaves the supercell charged. The screening part includes a correction of +0.28 eV for its periodic images, with the electrons' permittivity of 7.3 that our DFT code gives in PBEsol+U.", "Counted from the valence band's top, as the known error's measurements of such crystals are too, a shift tells as much of that top as of the atom's charge. Counted from the Fermi level, as most spectra are, the line would lie higher by up to that top's real distance from the conduction band. The top is r²SCAN's, whose error differs between kinds of state, so a small shift between two crystals with unlike tops may be the functional's.", "The f states of Lu are treated as ordinary bands, without spin–orbit coupling or a correction for their correlation. If they lie at the valence band's top, the energy, which is counted from there, is less sure than usual.", "A positive shift is a higher binding energy than the reference's. The initial-state part is from the level's depth in the ground state, and the screening part is positive where the hole is screened less well than in the reference. Satellites, vibrations and surfaces are left out.", "The level's depth is from the crystal's own cell, and the screening part from two runs of the supercell with the same settings, with the hole and without. There the hole's atom is a species of its own, and the others may have softer PAW files.", "The reference was calculated at its structure as relaxed in r²SCAN.", "The remaining notes are on the crystal's structure and ground state.", "r²SCAN can choose the wrong magnetic order, or give one to a crystal that really has none."], "caution": "The crystal's structure or ground state is in some doubt; see the notes after the results.", "values": {"binding_energy_shift_eV": 0.31, "initial_state_part_eV": -1.45, "screening_part_eV": 1.75, "counted_from": "the valence band's top", "reference_counted_from": "the Fermi level"}, "structure": {"origin_choice": 2, "cell": {"a": 10.051}, "sites": [["Lu", "16c", 0, 0, 0], ["Ru", "16d", 0.5, 0.5, 0.5], ["O", "8a", 0.125, 0.125, 0.125], ["O", "48f", 0.4111, 0.125, 0.125]], "relaxed_in": "r²SCAN", "starting_structure": "a calculated one from the Materials Project"}, "ground_state": {"method": "r²SCAN", "program": "our DFT code", "energy_above_hull_meV_per_atom": 0, "magnetic_order": "antiferromagnetic", "kind_of_order_is_decided_in_this_method": false}, "notes_on_the_results": {"notes": ["Only the shift is given, since we have no measured line of the reference to set a scale.", "The spins were started in the crystal's antiferromagnetic order. The reference, lutetium, is calculated with no moments allowed, so any shift includes what the moments themselves do.", "The remaining notes are on the crystal's structure and ground state.", "The magnetic order is undecided, since the states that were compared may fill their orbitals differently.", "In its magnetic order, a distortion shifts atoms by up to 0.02 Å, which is averaged out in the structure that is given.", "Without a U, the gap in r²SCAN of a compound with moments on an open d shell can be several times too narrow.", "The ground state leaves out spin–orbit coupling, which is strong on Ru, and can change or remove the moments, and with them the order and any gap."]}, "run_times": {"this_property": ["Our DFT code, PBEsol+U DFPT permittivity and Born charges with their ground state (44 atoms, 64 k-points, 64-point k-mesh for the field's response in a reduced basis, spin-polarised): 12 min on 32 vCPUs (AMD EPYC).", "pydefect, image-charge correction: 2 s on 4 vCPUs (AMD EPYC).", "Its runs, timed or not, include those on its reference."]}}